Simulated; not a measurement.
{"formula": "V2RuRh9", "space_group": "P4/mmm", "property": "magnetic ground state among collinear orders", "method": {"name": "r²SCAN", "program": "dft", "known_error": "On metals of V to Ni other than oxides and halides in our tests, it told rightly whether a magnet has a net moment or is an antiferromagnet in 82 of 96, made strong magnets' net moments 14% too large on average, and gave moments to 13 of 22 that have no magnetic order. Its competing phases and elements may have used any of our builds. Put on one zero, their energies agreed within 0.13 meV per atom in nine of ten, but about one magnetic run in fifty ended in another state."}, "notes": ["The moments are spins alone, and a site's is that within a sphere whose radius is about 0.4 of its atom's shortest bond.", "Plain r²SCAN's moments in the antiferromagnetic metals that we tested were about right where the measured ones are large, but 1 to 2 μB too high where those are about 2 μB or less. Plain r²SCAN also gives moments, small or large, to many metals that have no magnetic order."], "caution": "Some of these results are doubtful; see the notes after them.", "structure": {"cell": {"a": 3.781, "c": 11.361}, "sites": [["V", "2g", 0, 0, 0.3351], ["Ru", "1a", 0, 0, 0], ["Rh", "1c", 0.5, 0.5, 0], ["Rh", "2e", 0, 0.5, 0.5], ["Rh", "2h", 0.5, 0.5, 0.3339], ["Rh", "4i", 0, 0.5, 0.1692]], "relaxed_in": "r²SCAN", "starting_structure": "a calculated one from the Alexandria database"}, "values": {"magnetic_order": "antiferromagnetic", "kind_of_order_is_decided_in_this_method": true, "net_moment_μB_per_formula_unit": 0.0, "site_moments_μB": {"V": [0.39, -0.39], "Ru": [0.85, -0.85]}, "list_of_orders": [{"order": "the ground state's order (spins opposed in all of the V–V pairs at 3.75 Å, all at 3.78 Å and all of the Ru–Ru pairs at 3.78 Å)", "energy_meV_per_magnetic_atom": -7.6}, {"order": "parallel spins", "energy_meV_per_magnetic_atom": 0}, {"order": "spins opposed in none of the V–V pairs at 3.75 Å, all at 3.78 Å and all of the Ru–Ru pairs at 3.78 Å (0.2 μB on V)", "energy_meV_per_magnetic_atom": 2.8}]}, "ground_state": {"method": "r²SCAN", "program": "dft", "energy_above_hull_meV_per_atom": 39}, "notes_on_the_results": {"notes": ["By their coarse meshes of k-points, the list's energies can be several meV off.", "Spins are opposed in all of the Ru–Ru pairs at 3.78 Å and in none at 5.35 Å. The spins form alternating (111) layers, 2.6 Å apart.", "This is the lowest state found from 14 collinear starts. The list's distances and energies, per Ru, are from rougher runs with fewer k-points, on the structure relaxed from parallel spins. With the full k-points, and relaxed only where that promised a gain, this state lies 8.0 meV per Ru below parallel spins. Relaxing this order promised next to no gain, so its structure is the one to which the parallel start relaxed. The list leaves out further states, from +6.9 up.", "The ground state leaves out spin–orbit coupling, which is strong on Ru, and can change or remove the moments, and with them the order and any gap."]}}